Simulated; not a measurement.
{"material": "amorphous SiO₂/largely crystalline HfO₂ with an oxide layer of 75% Sr and 25% Li", "family": "dipole layers between amorphous silica and largely crystalline hafnia", "design": {"dopant": "Sr", "codopant": "Li", "share": 25}, "added_cations_1e14_per_cm2": {"Li": 1.81, "Sr": 5.44}, "method": "Learned potentials made this structure. NEP89 quenched the two films, and PET-MAD relaxed them, and then, with every mass set to 25 u, melted the middle of the stack at 5000 K, held it at 3200 K for 4.5 ps, cooled it to 1400 K in 9 ps and then to 100 K, and relaxed it. r²SCAN at 500 eV (PAW, Γ point, dipole correction) then relaxed it for up to 12 steps, towards 0.12 eV/Å. Atoms tagged 0 stayed where the potentials put them, and those tagged 2 moved as one body. The undoped stacks' and crystalline oxides' values were calculated beforehand in the DFT code, with the same PAW files. A threshold shift is the vacuum step of a blank, which is the same stack with a layer of HfO₂, less this stack's.", "check_against_measurements": "This method missed its check: for six elements, differences between mean shifts were 0.32 V off, where 0.25 was allowed and predicting no change gives 0.44. That supports a large change's direction, and not its size. The other quantities are unchecked. No measured shift was compared for Li. Measured with Sr alone, in other stacks: the most negative of five caps of unknown dose (Kirsch et al., Applied Physics Letters, 2008), whose shifts were 0.25 to 0.6 V in size (Sivasubramani et al., VLSI Symposium 2007).", "limits": "There is no silicon channel, gate metal or fixed charge, and the layer was put at the interface by hand. The potentials have no explicit long-range electrostatics. PET-MAD's energies favour large dipoles more than r²SCAN's do, so it probably exaggerates differences between layers. The slab's free faces can set its gap. The melt's height is fixed by an assumed volume for each oxide, which the added thickness mostly repeats.", "note": "This is one small glass. Its step scatters from glass to glass by 0.6 to 1.2 V, depending on the layer, so only the mean of many is a prediction. A state's shares are as the DFT code divides it among the atoms, and another division would give other shares.", "zero_of_the_shifts": "The blank only adds HfO₂ to HfO₂, which should shift nothing, yet its vacuum step lies 0.26 ± 0.05 V from that of the stack with no layer, for an unknown cause. So the zero of these shifts is unsure by about that much, and those from the blank were mostly more negative than the measured ones.", "threshold_shift_of_all_cells_V": {"mean": -1.219, "standard_error": 0.075, "cells": 128, "mean_from_the_stack_with_no_layer": -0.954}, "r2SCAN": {"vacuum_step_hafnia_less_silica_eV": -0.689, "slab_gap_eV": 3.969, "highest_filled_state_shares": {"Si": 0.03, "O": 0.94, "Hf": 0.01, "Li": 0.0, "Sr": 0.02}, "lowest_empty_state_shares": {"Si": 0.0, "O": 0.42, "Hf": 0.57, "Li": 0.0, "Sr": 0.0}, "threshold_shift_V": -0.855, "largest_force_left_eV_per_angstrom": 1.306, "dopants": {"Li": {"effective_coordination_number": 3.91, "oxygen_bond_angstrom": 1.996, "share_of_its_oxygens_on_Si": 1.0, "share_of_its_oxygens_on_Hf": 0.0}, "Sr": {"effective_coordination_number": 5.26, "oxygen_bond_angstrom": 2.548, "share_of_its_oxygens_on_Si": 0.76, "share_of_its_oxygens_on_Hf": 0.48}}, "Si_O_Si_bridges": 40, "oxygens_on_one_Si": 16, "O_O_bonds": 0}, "structure_from_the_learned_potentials": {"cell_angstrom": [10.5, 10.5, 28.0], "elements": "Si O Si Si Si O O O O Si O O Si O O O O O Si O O Si O O Si Si O Si O Si O O O O Si O O Si O Si O O O Si Si O Si Si Si O Si O O O Si O O O O O O O O Si O O O O O Si O O Hf O Hf O O O O O O Hf O O O Hf Hf O Hf O O Hf Hf Hf O O Hf O Hf O O Hf Hf Hf O Hf O O O Hf O O Hf Hf Hf O O O O O O Hf O O Hf O O O O O O O O O O Hf O O Hf Hf O O O O Li O O Sr Li Sr Sr O Sr Sr O O Sr O O", "tags": "000010011100010000011100110110011101101110000110110000111001101111001000221212122212212122222111211121122122221122122121122111222221111112111111111111111111111", "positions_angstrom": [[8.664, 9.329, 6.009], [10.185, 8.838, 5.949], [7.684, 6.596, 5.863], [7.259, 2.282, 8.288], [7.947, 8.553, 11.577], [2.057, 10.131, 5.93], [5.978, 1.662, 7.495], [2.414, 5.508, 10.572], [3.959, 6.979, 12.11], [2.83, 2.365, 8.851], [9.453, 3.037, 5.016], [3.985, 9.291, 7.406], [4.941, 5.082, 6.036], [9.988, 9.955, 9.561], [10.035, 4.465, 7.265], [1.264, 8.725, 7.994], [8.048, 9.364, 7.53], [1.68, 3.224, 8.062], [7.469, 8.053, 8.329], [3.981, 0.136, 12.1], [3.658, 7.383, 9.407], [3.291, 0.086, 10.663], [6.226, 5.941, 5.519], [8.746, 0.332, 5.399], [5.254, 4.395, 8.972], [3.782, 6.362, 10.667], [8.416, 2.32, 7.173], [9.061, 0.596, 10.362], [4.143, 3.243, 9.063], [5.539, 1.998, 5.949], [4.389, 0.881, 5.678], [2.439, 4.923, 15.623], [0.55, 7.528, 10.186], [7.85, 1.316, 9.448], [3.386, 0.126, 6.72], [2.687, 1.632, 10.32], [0.248, 4.93, 9.625], [2.026, 5.938, 5.883], [8.081, 10.196, 11.36], [6.241, 8.167, 14.14], [6.726, 3.698, 8.925], [6.88, 1.986, 5.026], [7.811, 8.13, 5.261], [4.512, 8.522, 8.707], [0.859, 4.606, 8.179], [9.97, 1.609, 11.118], [7.334, 3.214, 14.777], [1.22, 8.806, 6.373], [0.834, 6.028, 10.709], [5.05, 5.314, 10.316], [9.922, 4.499, 5.636], [8.8, 5.603, 5.24], [1.813, 5.718, 7.484], [5.887, 7.891, 8.188], [2.058, 3.576, 14.713], [7.756, 3.742, 13.318], [6.502, 8.618, 12.443], [4.932, 5.23, 7.639], [3.539, 5.602, 5.417], [2.005, 9.642, 10.405], [5.756, 2.832, 14.704], [0.9, 5.006, 5.12], [4.566, 9.809, 9.818], [0.794, 8.991, 9.531], [7.757, 8.044, 9.962], [8.991, 7.879, 12.54], [4.967, 3.49, 5.725], [1.839, 7.519, 5.63], [0.34, 5.603, 12.132], [8.409, 1.913, 5.602], [7.998, 6.759, 7.477], [3.024, 1.074, 7.963], [6.225, 5.23, 21.458], [7.336, 3.48, 21.168], [4.523, 10.455, 18.79], [10.058, 10.478, 20.97], [8.725, 1.901, 18.667], [7.667, 1.731, 22.982], [5.846, 10.498, 17.228], [4.858, 1.727, 22.934], [10.057, 3.473, 20.966], [3.56, 10.477, 22.557], [0.899, 3.504, 17.463], [2.088, 10.476, 21.165], [7.338, 10.482, 21.169], [1.855, 8.76, 17.381], [0.973, 1.727, 21.447], [5.978, 5.292, 19.315], [0.975, 8.727, 21.45], [2.416, 8.728, 22.98], [2.416, 1.73, 22.973], [8.812, 3.477, 22.555], [0.975, 5.226, 21.448], [10.023, 3.472, 18.923], [8.42, 10.317, 17.222], [8.596, 8.702, 19.072], [6.226, 8.731, 21.456], [2.405, 2.224, 15.657], [9.735, 6.977, 18.825], [8.02, 1.935, 15.582], [4.809, 10.48, 20.974], [4.507, 7.03, 18.794], [1.887, 5.386, 17.507], [8.812, 10.48, 22.557], [7.669, 5.228, 22.984], [1.875, 1.599, 17.482], [10.11, 1.728, 22.927], [4.859, 5.229, 22.933], [2.087, 6.977, 21.166], [6.222, 1.73, 21.457], [3.411, 8.744, 19.058], [3.488, 1.97, 18.667], [3.561, 6.976, 22.558], [3.558, 3.477, 22.557], [9.752, 10.428, 18.839], [10.055, 6.976, 20.966], [4.859, 8.727, 22.93], [0.522, 3.626, 14.274], [2.416, 5.227, 22.979], [1.441, 8.736, 15.456], [5.964, 1.635, 19.33], [8.815, 6.978, 22.558], [7.669, 8.734, 22.984], [3.11, 7.09, 17.202], [4.846, 3.468, 18.928], [0.708, 1.663, 19.331], [4.808, 6.978, 20.973], [10.11, 5.226, 22.923], [4.808, 3.478, 20.975], [2.088, 3.479, 21.162], [10.111, 8.723, 22.926], [7.351, 8.74, 15.225], [0.627, 8.767, 19.205], [5.925, 8.745, 19.209], [3.106, 10.442, 17.23], [7.166, 8.683, 17.456], [0.7, 5.268, 19.353], [7.337, 6.981, 21.174], [7.195, 1.541, 17.381], [7.146, 5.369, 17.419], [5.834, 6.979, 17.274], [8.714, 5.01, 18.69], [6.225, 3.422, 17.482], [3.061, 3.461, 13.44], [6.031, 10.421, 11.316], [0.507, 0.073, 17.248], [7.763, 4.542, 15.735], [5.331, 4.594, 13.007], [4.514, 8.777, 12.418], [9.207, 5.634, 13.834], [4.236, 0.931, 14.533], [0.566, 6.918, 17.348], [9.651, 9.824, 15.021], [0.964, 3.17, 11.928], [6.056, 6.576, 14.175], [4.823, 8.954, 14.338], [3.175, 7.172, 14.608], [3.511, 5.036, 18.671], [8.38, 7.031, 17.236]]}, "structure_after_r2SCAN": {"cell_angstrom": [10.5, 10.5, 28.0], "elements": "Si O Si Si Si O O O O Si O O Si O O O O O Si O O Si O O Si Si O Si O Si O O O O Si O O Si O Si O O O Si Si O Si Si Si O Si O O O Si O O O O O O O O Si O O O O O Si O O Hf O Hf O O O O O O Hf O O O Hf Hf O Hf O O Hf Hf Hf O O Hf O Hf O O Hf Hf Hf O Hf O O O Hf O O Hf Hf Hf O O O O O O Hf O O Hf O O O O O O O O O O Hf O O Hf Hf O O O O Li O O Sr Li Sr Sr O Sr Sr O O Sr O O", "tags": "000010011100010000011100110110011101101110000110110000111001101111001000221212122212212122222111211121122122221122122121122111222221111112111111111111111111111", "positions_angstrom": [[8.664, 9.329, 6.009], [10.185, 8.838, 5.949], [7.684, 6.596, 5.863], [7.259, 2.282, 8.288], [7.843, 8.52, 11.51], [2.057, 10.131, 5.93], [5.978, 1.662, 7.495], [2.373, 5.451, 10.38], [3.895, 6.812, 12.008], [2.839, 2.364, 8.843], [9.453, 3.037, 5.016], [3.985, 9.291, 7.406], [4.941, 5.082, 6.036], [9.93, 9.941, 9.536], [10.035, 4.465, 7.265], [1.264, 8.725, 7.994], [8.048, 9.364, 7.53], [1.68, 3.224, 8.062], [7.469, 8.053, 8.329], [3.923, 0.053, 12.08], [3.661, 7.357, 9.366], [3.242, 0.07, 10.644], [6.226, 5.941, 5.519], [8.746, 0.332, 5.399], [5.279, 4.352, 8.934], [3.763, 6.251, 10.551], [8.416, 2.32, 7.173], [8.986, 0.545, 10.374], [4.194, 3.178, 9.013], [5.539, 1.998, 5.949], [4.389, 0.881, 5.678], [2.3, 4.866, 15.219], [0.507, 7.528, 10.124], [7.865, 1.345, 9.445], [3.386, 0.126, 6.72], [2.672, 1.62, 10.301], [0.18, 4.942, 9.619], [2.026, 5.938, 5.883], [7.912, 10.155, 11.269], [6.072, 7.947, 13.869], [6.774, 3.723, 8.884], [6.88, 1.986, 5.026], [7.811, 8.13, 5.261], [4.512, 8.522, 8.707], [0.859, 4.606, 8.179], [9.903, 1.44, 11.256], [7.552, 2.946, 14.378], [1.22, 8.806, 6.373], [0.84, 6.052, 10.662], [5.052, 5.247, 10.274], [9.922, 4.499, 5.636], [8.8, 5.603, 5.24], [1.813, 5.718, 7.484], [5.887, 7.891, 8.188], [1.986, 3.49, 14.343], [7.622, 3.642, 12.93], [6.31, 8.487, 12.198], [4.932, 5.23, 7.639], [3.539, 5.602, 5.417], [1.95, 9.636, 10.403], [6.033, 2.262, 14.707], [0.9, 5.006, 5.12], [4.522, 9.8, 9.807], [0.747, 9.0, 9.509], [7.803, 7.963, 9.922], [8.904, 7.979, 12.538], [4.967, 3.49, 5.725], [1.839, 7.519, 5.63], [0.466, 5.774, 12.151], [8.409, 1.913, 5.602], [7.998, 6.759, 7.477], [3.024, 1.074, 7.963], [5.918, 5.221, 20.916], [7.03, 3.471, 20.625], [4.264, 10.47, 18.268], [9.751, 10.468, 20.428], [8.387, 1.974, 17.98], [7.36, 1.722, 22.439], [5.525, 10.556, 16.635], [4.551, 1.718, 22.391], [9.75, 3.464, 20.424], [3.254, 10.468, 22.014], [0.64, 3.478, 16.958], [1.782, 10.467, 20.622], [7.031, 10.473, 20.626], [1.574, 8.751, 16.887], [0.666, 1.718, 20.905], [5.708, 5.278, 18.79], [0.668, 8.718, 20.907], [2.11, 8.719, 22.437], [2.109, 1.721, 22.43], [8.506, 3.468, 22.012], [0.668, 5.217, 20.906], [9.697, 3.454, 18.371], [8.065, 10.319, 16.765], [8.322, 8.671, 18.556], [5.919, 8.722, 20.914], [2.386, 2.183, 15.286], [9.469, 6.968, 18.278], [8.428, 1.712, 15.036], [4.502, 10.471, 20.431], [4.224, 7.012, 18.252], [1.619, 5.364, 17.041], [8.505, 10.47, 22.014], [7.362, 5.219, 22.442], [1.582, 1.582, 17.024], [9.804, 1.719, 22.384], [4.552, 5.22, 22.39], [1.78, 6.968, 20.624], [5.916, 1.721, 20.915], [3.136, 8.744, 18.539], [3.174, 1.933, 18.212], [3.254, 6.967, 22.016], [3.252, 3.468, 22.014], [9.417, 10.46, 18.303], [9.749, 6.967, 20.424], [4.552, 8.718, 22.387], [0.445, 3.438, 13.919], [2.109, 5.218, 22.436], [1.166, 8.826, 14.964], [5.679, 1.626, 18.776], [8.508, 6.968, 22.015], [7.362, 8.724, 22.441], [2.804, 7.076, 16.707], [4.552, 3.443, 18.412], [0.358, 1.657, 18.811], [4.501, 6.968, 20.431], [9.804, 5.216, 22.38], [4.501, 3.468, 20.432], [1.781, 3.47, 20.619], [9.804, 8.713, 22.383], [7.058, 8.816, 14.849], [0.328, 8.751, 18.656], [5.634, 8.766, 18.672], [2.826, 10.424, 16.722], [6.903, 8.649, 16.982], [0.409, 5.273, 18.813], [7.03, 6.972, 20.631], [6.896, 1.588, 16.579], [6.888, 5.314, 16.94], [5.571, 6.932, 16.765], [8.42, 5.041, 18.241], [5.89, 3.462, 16.974], [3.003, 3.457, 13.078], [5.889, 10.326, 11.376], [0.208, 0.075, 16.749], [7.818, 4.243, 15.441], [5.248, 4.421, 13.042], [4.356, 8.605, 12.249], [8.945, 5.704, 13.636], [4.098, 0.47, 14.568], [0.278, 6.881, 16.762], [9.374, 10.01, 14.485], [0.86, 3.168, 11.673], [6.409, 6.386, 13.866], [4.55, 8.45, 14.098], [2.418, 7.03, 14.011], [3.23, 5.032, 18.202], [8.11, 6.996, 16.692]]}, "run_times": ["melt and quench of 2 cells with the learned potential PET-MAD, 64 runs (159 atoms): 2,457 to 6,247 s each on 4 vCPUs (AMD EPYC, Intel Xeon).", "r²SCAN relaxation, 128 runs (159 atoms): 148 to 805 s each on 16 vCPUs (AMD EPYC, Intel Xeon).", "HSE06 single point, 4 runs (159 atoms): 485 to 818 s each on 16 vCPUs (AMD EPYC, Intel Xeon)."]}